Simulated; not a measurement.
{"formula": "PtCu4Zn3", "space_group": "Pmma", "property": "Bader charges", "method": {"name": "r²SCAN, with Bader's analysis of the density", "program": "our DFT code", "known_error": "In our tests on over 100 crystals, our DFT code's and VASP's mean charges of an element differed by 0.01 e in the median, and by about 0.3 e at most, in perchlorates, where our DFT code's match a calculation with all the electrons."}, "notes": ["Sites are numbered by element in the order of the structure's list, and are given only where an element's atoms differ by 0.05 e or more.", "A Bader charge is not an oxidation state: in a salt it's usually smaller, and in an alloy it also counts how the atoms share the space.", "Our own script averages the atoms' charges, and gives any maximum of the density on a bond between two like atoms of a non-metal or metalloid to those atoms.", "Electrons between the atoms, as in an electride, count as an atom's unless the density has a maximum there.", "The values leave out spin–orbit coupling."], "values": {"mean_charges_e": {"Pt": -0.89, "Cu": 0.02, "Zn": 0.27}, "charges_of_unlike_sites_e": {"Zn1": 0.33, "Zn2": 0.34, "Zn3": 0.14}, "mean_basin_volumes_Å3": {"Pt": 18.7, "Cu": 11.9, "Zn": 11.9}}, "structure": {"cell": {"a": 8.523, "b": 5.305, "c": 4.508}, "sites": [["Pt", "2a", 0, 0, 0], ["Cu", "4h", 0, 0.2557, 0.5], ["Cu", "4k", 0.25, 0.255, 0.1674], ["Zn", "2b", 0, 0.5, 0], ["Zn", "2e", 0.25, 0, 0.6575], ["Zn", "2f", 0.25, 0.5, 0.6541]], "relaxed_in": "r²SCAN", "starting_structure": "a calculated one from the Alexandria database"}, "ground_state": {"method": "r²SCAN", "program": "our DFT code", "energy_above_hull_meV_per_atom": 57, "magnetic_order": "none"}, "run_times": {"this_property": ["Our DFT code, r²SCAN single point with Bader charges (16 atoms, 450 k-points): 15 s on 16 vCPUs (AMD EPYC)."]}}